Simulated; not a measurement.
{"formula": "LaPdAlSi2", "space_group": "I-4m2", "property": "orbital make-up of the electronic states", "method": {"name": "r²SCAN, with Löwdin's projections of the states", "program": "our DFT code", "known_error": "In our tests on 61 crystals, our DFT code and VASP agreed within 0.05 eV on a centre and 1 point on a share nine times in ten, but another choice of orbitals often changes a share by 10 to 60% of itself, and typically moves a centre by 0.1 eV, or by 0.3 for an early metal's d and 0.7 for a metal's p."}, "notes": ["Our DFT code projects the states on free atoms' orbitals, made orthogonal by Löwdin's method, and our own script averages over energy, so counts and shares are approximate.", "A shell's centre is the mean energy of the middle 80% of its filled states, over all its element's atoms, and its marks are the means around their 10% and 90% points. Its count includes its share of the bonds, so a formally empty shell has one too.", "Energies are from the Fermi level, and states are counted down to −12 eV, or −17 for La 5d, Al 3p and Si 3p. A shell may have gaps between its marks, so its centre is a mean and needn't be a level. Weight in a distant band can pull a mark far out, and the centre too.", "Densities of states are of both spins, and are converged to about 5%, except beside narrow peaks and in dips. Those at the Fermi level are averaged over about 0.1 eV, so beside a steep edge they take in its tail.", "The rest of the states lies in shells that aren't named, such as most elements' outer s, or in no orbital, as between the atoms. Most metals' empty p shells aren't projected on, so their neighbours' counts and shares take in part of that weight.", "The d shell of La is wide enough to take in part of the neighbours' states, so its weight in the filled states and at the Fermi level can be too high.", "The f shell of La is empty in the free atom, so its count is mixed in from other states, and its weight in the filled states and at the Fermi level depends much on the projection."], "structure": {"cell": {"a": 4.186, "c": 10.477}, "sites": [["La", "2a", 0, 0, 0], ["Pd", "2c", 0, 0.5, 0.25], ["Al", "2d", 0, 0.5, 0.75], ["Si", "4e", 0, 0, 0.3852]], "relaxed_in": "r²SCAN", "starting_structure": "a calculated one from the Alexandria database"}, "values": {"filled_shells": {"La 5d": {"electrons_per_atom": 2.4, "centre_eV": -3.13, "lower_mark_eV": -8.4, "upper_mark_eV": -0.7}, "La 4f": {"electrons_per_atom": 0.2, "centre_eV": -2.21, "lower_mark_eV": -6.0, "upper_mark_eV": -0.2}, "Pd 4d": {"electrons_per_atom": 9.2, "centre_eV": -4.24, "lower_mark_eV": -5.8, "upper_mark_eV": -2.4}, "Al 3p": {"electrons_per_atom": 2.0, "centre_eV": -4.82, "lower_mark_eV": -9.6, "upper_mark_eV": -1.7}, "Si 3p": {"electrons_per_atom": 2.9, "centre_eV": -3.96, "lower_mark_eV": -7.3, "upper_mark_eV": -1.4}}, "states_at_the_fermi_level_per_eV_per_atom": 0.24, "mean_states_per_eV_per_atom_in_ranges_from_the_fermi_level": {"−1.5 to 0 eV": 0.25, "−0.3 to 0 eV": 0.24, "0 to 0.3 eV": 0.41, "0 to 1.5 eV": 0.51}, "shares_at_the_fermi_level_percent": {"Si 3p": 31, "La 5d": 25, "Pd 4d": 12, "La 4f": 10, "Al 3p": 6, "the rest": 16}, "states_at_the_fermi_level_per_eV_per_atom_of_its_element": {"La 5d": 0.3, "La 4f": 0.13, "Pd 4d": 0.14, "Al 3p": 0.076, "Si 3p": 0.19}}, "ground_state": {"method": "r²SCAN", "program": "our DFT code", "energy_above_hull_meV_per_atom": 16, "magnetic_order": "none"}, "notes_on_the_results": {"notes": ["Within 1.5 eV of the Fermi level the density of states, per eV and atom and averaged over about 0.1 eV, is highest (0.83) at the upper end of that range. Within 1.5 eV of the Fermi level it is lowest (0.17) at −0.50 eV."]}, "run_times": {"this_property": ["Our DFT code, r²SCAN single point with density of states (5 atoms, 9×9×9 k-mesh, 17×17×17 k-mesh for the density of states): 42 s on 4 vCPUs (AMD EPYC)."]}}